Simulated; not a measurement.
{"film": "amorphous InGaZnO₄ (cooled at 3 K/ps)", "defect": "one H in an oxygen vacancy", "method": "Plane-wave PAW DFT in VASP 6.6.1, with the potentials In_d, Ga_d_GW, Zn, O and H, at 450 eV, in a periodic amorphous cell of about 72 metal atoms, made self-consistent at the one k-point (¼, ¼, ¼). Each run begins with a rough one in PBEsol, which in a charged cell gives a BRMIX warning, as it starts from neutral atoms. Every run is a single point at a structure that r²SCAN relaxed in our DFT code, in a cell that a learned potential had quenched. A defect's structure is a minimum from a search about one site. It needn't be the lowest there, nor its charge the stable one. The cell has one defect for about 100 O, and a uniform background cancels any charge. Its O are matched to the perfect film's by the least movement, which also names any vacant site, and a distance from the defect is from the nearest of that site and its H. r²SCAN and LAK are meta-GGAs, and HSE06 is a screened hybrid. A shift is a core electron's binding energy, as XPS sees it, less its element's mean in the perfect cell. An initial-state shift has no hole, and is that of the depth of r²SCAN's 1s level, for the metals too. A shift with the hole comes from the cost in total energy of taking an electron from one atom's O 1s, In 3d, Ga 2p or Zn 2p shell and out of the cell, while the valence electrons relax, without spin, and the atoms and the other core electrons are held. That cost less the 1s level's depth is set against its mean over eight O, or two atoms of that metal, drawn at random from the perfect cell, and the difference is added to the initial-state shift. A defect's cell is aligned with the perfect one on the levels of the half of the atoms that lie furthest from the defect. The atoms described are any hydroxyl's O, the nearest metal to any H on metal and, where electrons are trapped, the nearby metal or pair of metals whose spheres gain most s electrons in r²SCAN. Beside an H, those must also match the metals that hold the electrons in our DFT code. If that leaves no O or no metal, the most changed one is added, which is that within 4 Å whose 1s level the defect moves most, up or down. In, Ga and Zn count as bonded to O within 2.65, 2.35 and 2.5 Å, and to H within 2.45, 2.2 and 2.25, and H to O within 1.3.", "film's_making": "The film is modelled by 8 cubic, periodic and stoichiometric cells of 168 atoms, with no surface and no hydrogen of their own. A learned potential cooled each from a melt, at 3 K/ps from 1,900 to 700 K, at no pressure. r²SCAN relaxed the cells to zero pressure, though a cube keeps a shear stress of about 1 GPa, and aged them: it put a vacancy (neutral, and +2) or a proton at each O, or a hydride beside each metal atom, relaxed, undid that and relaxed again, and kept any form that was over 0.04 eV lower with no O–O or metal–metal bond. A wider search can still find lower ones. A sputtered or ALD film isn't made so, and its structure may differ.", "known_errors": "An initial-state shift can have the wrong sign beside a defect: in our first 450 or so defects, r²SCAN's hole added 0.4 to 1.0 eV at a hydroxyl, and took 0.3 to 1.0 eV from a metal with trapped electrons, 0.2 ± 0.1 from a hydride's metal and 0.1 ± 0.2 from an O beside a vacancy. Beside a charged defect that was alone, with no free carriers, the shifts would be roughly 0.2 eV higher for each positive charge and lower for each negative one, which can be 100% of them, and that isn't added. The few drawn atoms leave the zero of the shifts with a hole unsure by about 0.04 eV, or 8% of a shift of 0.5 eV. In five defects' cells, a cutoff of 600 eV or four k-points moved r²SCAN's shifts by at most 0.01 eV, or 2% of their mean size. Between gases, such shifts were within about 5% of those of PySCF with all electrons, though each metal had only two or three gases. No larger cell was tried, and no second code has repeated a film.", "lab_check": "Against hydroxyls' measured O 1s shifts in eight crystalline hydroxides and oxyhydroxides, r²SCAN's were 14% (0.16 eV) off on average, mostly too small, which passes our bar of 25%. LAK's and HSE06's were 12% off. In amorphous InGaZnO₄, ZnGa₂O₄ and ZnAl₂O₄, seven separations of O 1s from a metal's line, less the same in that metal's own oxide, were 92% (0.23 eV) off in r²SCAN, which misses that bar, though the sources themselves scatter by 0.1 to 0.3 eV. The shifts of metal–metal bonds in GaSe and InSe had the right sign and were 33% too small, but are too few for a test. No shift at a vacancy or a hydride was checked.", "series": "XPS shifts: single H atoms in oxygen vacancies in amorphous InGaZnO₄ (cooled at 3 K/ps)", "cell": {"name": "cell 4, site 108", "atoms_with_no_defect": "In24 Ga24 Zn24 O96", "side_Å": 12.76, "film's_density_g/cm³": 5.88}, "charge": "−1", "hydrogen_is": "H on metal", "metals_about_the_vacant_site_in_the_perfect_film": "GaZn3", "atoms_within_4_Å_of_the_defect_or_described_below,_by_their_numbers_in_this_cell,_xyz_in_Å": "the vacant site: 0.92 0.26 0.38; H 167: 0.00 0.00 0.00; Zn 69: 0.40 -1.47 -0.43; Ga 35: -1.89 0.38 -0.49; Ga 37: 0.61 0.86 2.30; In 17: 1.96 2.09 0.46; O 123: -1.09 2.04 -0.79; O 97: -1.64 -1.57 -0.94; Zn 50: 3.25 -1.27 0.45; O 75: 2.86 -0.82 -1.38; O 85: -0.20 -0.78 2.78; O 72: 1.66 -2.48 0.92; O 121: 1.98 2.15 -1.67; O 112: -2.78 0.28 1.08; O 166: -0.14 0.13 -3.01; Zn 67: 0.08 2.02 -2.30; Zn 68: -2.06 -1.10 2.24; O 105: 3.94 1.43 -0.12; O 136: -0.83 1.93 2.68; O 157: 1.03 -2.80 -1.65; Zn 70: 1.02 -2.33 2.74; O 78: 3.77 -0.67 2.21; Ga 34: -1.70 -0.96 -2.94; Ga 25: 3.35 0.87 -2.12; O 96: -2.83 0.26 -2.13; O 143: 1.62 1.16 3.88; O 145: 1.55 3.86 1.60; Zn 66: -2.67 1.95 2.03; Zn 52: 4.52 1.07 1.77", "about_this_form": ["Its H is bonded as at charge +1, and metals nearby trap the two further electrons. Except in Ga-rich films with no In, such forms nearly always lie over their site's form at +1 in HSE06, even with the Fermi level at the conduction edge."], "atoms": [{"line": "O 1s of atom 145", "is": "the most changed O within 4 Å", "neighbours_(and_how_many_O_each_metal_has)": "Ga at 1.83 Å (4 O), In at 2.15 Å (3 O), In at 2.21 Å (6 O)", "from_the_defect_Å": 3.85, "in_the_perfect_film": "Ga at 1.86 Å (4 O), In at 2.07 Å (5 O), In at 2.22 Å (6 O)", "moved_from_there_Å": 0.15, "initial-state_shift_in_r²SCAN_eV": -0.27, "of_which_the_change_from_the_perfect_film_eV": -0.52, "shift_with_the_hole_eV": {"r²SCAN": -0.5, "LAK": -0.48, "HSE06": -0.51}}, {"line": "Zn 2p of atom 69", "is": "the nearest metal to an H on metal", "neighbours": "O at 1.92, 2.10 and 2.11 Å; H at 1.58 Å; nearest metal Ga at 2.94 Å", "from_the_defect_Å": 1.58, "in_the_perfect_film": "O at 1.94, 1.95, 2.03 and 2.09 Å; nearest metal Zn at 2.67 Å", "moved_from_there_Å": 0.21, "initial-state_shift_in_r²SCAN_eV": 0.63, "of_which_the_change_from_the_perfect_film_eV": 0.32, "shift_with_the_hole_eV": {"r²SCAN": 0.22, "LAK": 0.19, "HSE06": 0.18}}, {"line": "In 3d of atom 17", "is": "a metal with a share of the trapped electrons", "neighbours": "O at 2.13, 2.15 and 2.16 Å; nearest metal Ga at 2.60 Å", "from_the_defect_Å": 2.11, "in_the_perfect_film": "O at 2.07, 2.11, 2.11, 2.18 and 2.34 Å; nearest metal Zn at 2.95 Å", "moved_from_there_Å": 1.69, "s_electrons_gained_in_r²SCAN": 0.16, "initial-state_shift_in_r²SCAN_eV": 0.4, "of_which_the_change_from_the_perfect_film_eV": -0.1, "shift_with_the_hole_eV": {"r²SCAN": -0.07, "LAK": -0.1, "HSE06": -0.07}}, {"line": "Ga 2p of atom 37", "is": "a metal with a share of the trapped electrons", "neighbours": "O at 1.84, 1.89 and 1.90 Å; nearest metal In at 2.60 Å", "from_the_defect_Å": 2.03, "in_the_perfect_film": "O at 1.81, 1.84, 1.85 and 1.89 Å; nearest metal Ga at 3.10 Å", "moved_from_there_Å": 0.33, "s_electrons_gained_in_r²SCAN": 0.08, "initial-state_shift_in_r²SCAN_eV": -0.19, "of_which_the_change_from_the_perfect_film_eV": 0.07, "shift_with_the_hole_eV": {"r²SCAN": -0.67, "LAK": -0.75, "HSE06": -0.71}}], "other_atoms_within_4_Å": {"columns": "the atom (and its neighbours), its distance from the defect in Å, its initial-state shift in r²SCAN, and the change in that from the perfect film, in eV", "rows": ["Ga 35 (4 O and 1 H, was 4 O) 1.99 -0.03 -0.17", "O 123 (GaZn2) 2.45 -0.23 -0.10", "O 97 (Ga3Zn) 2.46 0.06 -0.50", "Zn 50 (4 O) 2.78 0.56 0.37", "O 75 (Ga2Zn) 2.83 0.24 0.20", "O 85 (GaZn3) 2.84 0.07 -0.05", "O 72 (InZn3) 2.89 0.15 0.12", "O 121 (InGaZn2) 2.99 0.41 -0.10", "O 112 (GaZn2) 2.99 -0.32 -0.26", "O 166 (Ga2Zn) 3.02 0.52 0.03", "Zn 67 (4 O) 3.06 0.19 0.11", "Zn 68 (4 O) 3.23 -0.29 -0.06", "O 105 (In2GaZn) 3.27 -0.38 -0.30", "O 136 (Ga2Zn) 3.34 -0.69 -0.30", "O 157 (In2GaZn) 3.41 -0.17 0.06", "Zn 70 (4 O) 3.51 -0.09 -0.06", "O 78 (InZn3) 3.51 0.20 -0.13", "Ga 34 (5 O) 3.53 0.19 -0.13", "Ga 25 (5 O) 3.54 -0.02 -0.03", "O 96 (Ga3) 3.55 -0.03 -0.37", "O 143 (In2Ga) 3.68 -0.43 -0.07", "Zn 66 (4 O) 3.88 -0.61 -0.11", "Zn 52 (4 O) 3.94 -0.02 -0.04"]}, "initial-state_shifts_in_r²SCAN_of_the_cell's_95_O": {"mean_change_from_the_perfect_film_of_the_15_within_4_Å_eV": -0.15, "greatest_eV": {"here": 0.87, "at_the_same_sites_in_the_perfect_film": 0.93}, "number_over_+0.8_eV": {"here": 2, "at_the_same_sites_in_the_perfect_film": 2}}, "rough_addition_to_the_shifts_beside_the_defect_if_it_were_alone,_with_no_background_or_free_carriers,_as_a_point_charge_in_the_film's_calculated_static_permittivity_eV": -0.21, "mean_seconds_for_one_hole_on_16_vCPUs,_with_the_last_two_starting_from_r²SCAN's_orbitals": {"the start in PBEsol": 257, "r²SCAN": 454, "LAK": 505, "HSE06": 2814}, "run_times": ["r²SCAN ground state, with core levels and field gradients, in VASP, 2 runs (168 atoms): 633 to 926 s each on 16 vCPUs (AMD EPYC, Intel Xeon).", "single points with a core hole in r²SCAN, then LAK, then HSE06, in VASP, 4 runs (168 atoms): 3,803 to 4,320 s each on 16 vCPUs (AMD EPYC, Intel Xeon).", "LAK ground state, with core levels and field gradients, in VASP (168 atoms): 1,985 s on 16 vCPUs (Intel Xeon).", "HSE06 ground state, with core levels and field gradients, in VASP (168 atoms): 2,772 s on 16 vCPUs (Intel Xeon)."]}